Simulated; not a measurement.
{"formula": "Rb7N12Se", "space_group": "R-3", "property": "electric field gradients and quadrupole couplings", "method": {"name": "r²SCAN", "program": "dft", "known_error": "In our tests on 74 crystals, none a known magnet or with a U, 83 quadrupole couplings lay typically 10% from the measured ones, but small ones can be far off, and in four salts with nearly degenerate d orbitals Fe's Mössbauer splittings were mostly 1.6 to 3 times too large."}, "notes": ["The gradients are for atoms at rest. Vzz is the tensor's principal value of largest size. A coupling is the size of eQVzz/h, for the isotope's tabulated quadrupole moment Q (Stone, IAEA, INDC(NDS)-0833, 2021). A site's number counts its element's sites in the structure's order.", "The gradients are those of the magnetic state, whose order, uneven filling of the orbitals or slight distortion can give a site a gradient or an asymmetry that the structure's symmetry forbids. Where it makes a site's atoms differ, the largest is given. An NQR line leaves out the hyperfine field of that order, which would split it.", "The remaining notes are on the crystal's structure and ground state.", "r²SCAN makes azides too stable beside N₂. So an azide can seem stable though the real one would release energy by giving off N₂.", "r²SCAN can give a metal moments that are too large, or that the real one lacks, and can choose the wrong order."], "caution": "Some of these results are doubtful; see the notes after them.", "values": {"sites": {"Rb1": {"Vzz_1e21_V_per_m2": -4.42, "asymmetry": 0.0, "isotope": "87Rb", "quadrupole_coupling_size_MHz": 14.3, "highest_NQR_line_MHz": 7.14}, "Rb2": {"Vzz_1e21_V_per_m2": -3.78, "asymmetry": 0.88, "isotope": "87Rb", "quadrupole_coupling_size_MHz": 12.2, "highest_NQR_line_MHz": 6.84}, "N1": {"Vzz_1e21_V_per_m2": -5.68, "asymmetry": 0.61, "Vzz_axis": "towards a neighbouring N", "isotope": "14N", "quadrupole_coupling_size_MHz": 2.81, "highest_NQR_line_MHz": 2.53}, "N2": {"Vzz_1e21_V_per_m2": -5.75, "asymmetry": 0.78, "Vzz_axis": "towards a neighbouring N", "isotope": "14N", "quadrupole_coupling_size_MHz": 2.84, "highest_NQR_line_MHz": 2.69}, "Se": {"Vzz_1e21_V_per_m2": 2.81, "asymmetry": 0.0}}}, "structure": {"cell": {"a": 14.508, "c": 7.171}, "sites": [["Rb", "3a", 0, 0, 0], ["Rb", "18f", 0.0519, 0.2385, 0.6643], ["N", "18f", 0.0435, 0.2532, 0.2365], ["N", "18f", 0.0467, 0.2392, 0.0779], ["Se", "3b", 0, 0, 0.5]], "relaxed_in": "r²SCAN", "starting_structure": "a calculated one from the Alexandria database"}, "ground_state": {"method": "r²SCAN", "program": "dft", "energy_above_hull_meV_per_atom": 37, "magnetic_order": "ferromagnetic", "kind_of_order_is_decided_in_this_method": false}, "notes_on_the_results": {"notes": ["By Löwdin's projections, N1's p orbital along the axis of Vzz holds 1.31 electrons, and the two across it 1.18 each on average; N2's p orbital along the axis of Vzz holds 1.31 electrons, and the two across it 1.19 each on average. These counts move charge from anions to cations, so they compare only between sites with like neighbours, and to about 0.03 electron. In our tests an imbalance of under 0.2 electron followed the gradient poorly.", "At Rb1, Rb2 and Se, a coarser mesh of k-points may change the gradient by up to a quarter, or by 0.04 × 10²¹ V/m² where it is small.", "Where the asymmetry is near 1, Vzz's sign and axis say little."]}, "run_times": {"this_property": ["r²SCAN single point with electric field gradients, 2 runs (20 atoms, spin-polarised): 54 s (250 k-points) and 78 s (490 k-points) on 16 vCPUs (Intel Xeon).", "r²SCAN single point (20 atoms, 640 k-points, spin-polarised): 2.5 min on 16 vCPUs (Intel Xeon).", "Together these used 75 vCPU-minutes."]}}